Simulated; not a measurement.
{"formula": "Rb4U3O8(AsO4)2", "space_group": "P2_1/m", "property": "band gap", "method": {"name": "HSE06, without phonons or spin–orbit coupling, but for the values that name the coupling", "program": "dft"}, "notes": ["The change that spin–orbit coupling makes to the gap is from HSE06 made self-consistent with it.", "HSE06's band edges weren't searched for again with the coupling, so its gap with that may really be narrower.", "Coordinates of k are in the reciprocal axes of the conventional cell."], "caution": "The crystal's structure or ground state is in some doubt; see the notes after the results.", "structure": {"cell": {"a": 7.009, "b": 17.482, "c": 7.098, "beta": 90.86}, "sites": [["Rb", "2a", 0, 0, 0], ["Rb", "2e", 0.0524, 0.25, 0.9593], ["Rb", "4f", 0.1037, 0.1174, 0.4628], ["U", "2e", 0.579, 0.25, 0.284], ["U", "4f", 0.4232, 0.6433, 0.2173], ["As", "4f", 0.4003, 0.5541, 0.7134], ["O", "2e", 0.3196, 0.25, 0.2619], ["O", "2e", 0.5706, 0.25, 0.5994], ["O", "2e", 0.5997, 0.25, 0.9649], ["O", "2e", 0.8384, 0.25, 0.3083], ["O", "4f", 0.1635, 0.637, 0.2392], ["O", "4f", 0.1913, 0.516, 0.6591], ["O", "4f", 0.3185, 0.1438, 0.81], ["O", "4f", 0.3742, 0.6182, 0.8932], ["O", "4f", 0.4216, 0.5081, 0.2359], ["O", "4f", 0.477, 0.6196, 0.5515]], "relaxed_in": "r²SCAN", "starting_structure": "a measured one from the Crystallography Open Database"}, "values": {"band_gap_eV": 4.0, "gap_type": "direct", "valence_top_at": "zone-boundary point k = (0, 0, 0.5)", "conduction_bottom_at": "zone-boundary point k = (0, 0, 0.5)", "least_direct_gap_eV": 4.0, "band_gap_with_spin_orbit_eV": 3.57, "gap_type_with_spin_orbit": "indirect", "least_direct_gap_with_spin_orbit_eV": 3.6}, "ground_state": {"method": "r²SCAN", "program": "dft", "energy_above_hull_meV_per_atom": 0, "band_gap_eV": 2.27, "band_gap_with_spin_orbit_eV": 1.89, "magnetic_order": "none"}, "notes_on_the_results": {"notes": ["The conduction bands are as low at Γ, to within 0.01 eV.", "A uranyl group also absorbs light from about 2.5 eV (Skrodzki et al., 2018, Sci. Rep. 8, 11629), by an excitation within the group, which a band gap leaves out.", "The remaining notes are on the crystal's structure and ground state.", "The ground state's band edges weren't searched for again with spin–orbit coupling, so its gap with that may be too wide."]}, "run_times": {"this_property": ["HSE06 single point with band energies, 2 runs (50 atoms): 3.4 min (9 k-points, bands at 1 k-point) and 9.2 min (10 k-points, bands at 7 k-points) on 32 vCPUs (Intel Xeon).", "HSE06+SOC single point with band energies (50 atoms, 9 k-points, bands at 1 k-point): 1.8 h on 8 vCPUs (Intel Xeon).", "Together these used 21 vCPU-hours."]}}